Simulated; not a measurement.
{"guest": "Br", "face": "Ir(211)", "about": "Br in place of Ir, from the face inwards. That bears on whether it gathers at the face of a growing film of Ir, or is buried in it. The face was cut from the crystal with a = 3.86 Å. It has (111) terraces three atoms wide, between (100) steps.", "method": "Plane-wave PAW DFT in VASP 6.6.1, with its usual datasets at 450 eV. rev-vdW-DF2 made the structures, from the proposals of the learned potential PET-MAD. RPBE, BEEF-vdW and r²SCAN+rVV10 are single points on those, with all lengths scaled to each one's own lattice. The face is an ideal one, in a small cell with no other defect, and energies are electronic unless they say otherwise. The slab is Ir56, 10.1 Å thick with its lowest 16 atoms held, in a cell of 0.73 nm² by 23.7 Å. Its k-mesh is 3×3 for structures and 4×4 shifted for energies, which are extrapolated from a Gaussian smearing of 0.2 eV, and have a dipole correction. The slab's runs have no spin, and each state was tested for a magnet from one start in rev-vdW-DF2. Against rev-vdW-DF2's, lengths are +0.7% in RPBE, +0.6% in BEEF-vdW, -0.4% in r²SCAN+rVV10. The guest is counted from HBr less ½ H2, in the gas, and the atom that it replaces from solid Ir.", "search": "One Ir atom was replaced in each of 4 of its planes. At each site, PET-MAD relaxed 32 starts up to 1.5 Å off the site, and DFT the lowest one or two that stayed within 2.4 Å of it and left the other atoms on theirs. Any structure in which whole planes of the film had slid was set aside, even if lower, since these values are for the unfaulted film. The guest may be lower between the atoms, on top of the face, or where a neighbour has filled the site, none of which is sought here, and nor is any barrier.", "known_errors": ["Our check against measurements, mostly quoted ones, had only lone atoms in pure metals, with no halogen and only two on a lattice site. It added the interstitials' zero-point energies. For the deepest H's energy against the enthalpy of solution in the bulk, in 14 cases (H), rev-vdW-DF2 was off by a mean 0.11 eV (24% of their mean size), and by 21% in the changes between them, which met our mark. The first figure is 42% in RPBE, 52% in BEEF-vdW and 23% in r²SCAN+rVV10. For the face's state against the deepest, beside the enthalpy of segregation, in 15 cases (C, S, Si and H), rev-vdW-DF2 was off by a mean 0.29 eV (23% of their mean size), and by 56% in the changes between them, which missed our mark. The first figure is 25% in RPBE, 25% in BEEF-vdW and 30% in r²SCAN+rVV10. Those on a lattice site were off by 0.70 eV (50%) and 0.75 eV (79%), against measurements that we had marked beforehand as weak.", "In random samples, the differences between a case's states and tops moved by a mean 0.01 eV (1% of their mean size) and at most 0.10 eV, in 174 cases, with two more k-points each way in rev-vdW-DF2. Lone atoms' formation energies then moved by a mean 0.01 eV (1% of their mean size) and at most 0.14 eV, in 171 cases. The Bader charges' grid wasn't tested.", "Our DFT code, a second code with its own datasets, differed on the energies between states and tops by a mean 0.02 eV (1% of their mean size) and at most 0.14 eV, in 122 cases, and in r²SCAN+rVV10 by a mean 0.02 eV (1% of their mean size) and at most 0.15 eV, in 122 cases. It didn't repeat the formation energies.", "On lattice sites, a larger slab moved those differences in rev-vdW-DF2 by a mean 0.11 eV (13% of their mean size) and at most 0.53 eV, in 18 cases, and the formation energies by a mean 0.09 eV (5% of their mean size) and at most 0.59 eV, in 20 cases.", "Between the atoms, a larger slab moved those differences in rev-vdW-DF2 by a mean 0.08 eV (4% of their mean size) and at most 0.37 eV, in 9 cases, and the formation energies by a mean 0.05 eV (4% of their mean size) and at most 0.20 eV, in 9 cases.", "With three times the starts, on the same potential, 1 of 119 states and 1 of 15 tops were new or over 0.05 eV lower."], "sites": [{"site_under_the_outermost_atoms_Å": 0.0, "the_guest_lies": "beside or over the vacancy, rather than in it", "formation_energy_eV": {"rev-vdW-DF2": -1.37, "RPBE": -0.91, "BEEF-vdW": -1.21, "r²SCAN+rVV10": -1.46, "range": "0.55 eV, 44% of their mean size", "signs": "agree"}, "energy_over_that_at_4.6_Å_eV": {"rev-vdW-DF2": -6.1, "RPBE": -6.3, "BEEF-vdW": -6.18, "r²SCAN+rVV10": -6.73, "range": "0.63 eV, 10% of their mean size", "signs": "agree"}, "in_rev-vdW-DF2": {"move_off_the_site_Å": 2.28, "height_over_the_clean_face's_outermost_atoms_Å": 1.6, "nearest_neighbours_Å": {"Ir": [2.49, 2.55]}, "bader_charge_e": -0.2, "largest_move_of_a_film_atom_Å": 0.13, "it_and_its_neighbours_Å": "Br 0.00 0.00 1.60; Ir -0.18 -1.92 0.04; Ir -0.94 0.62 -0.69"}}, {"site_under_the_outermost_atoms_Å": 0.7, "outcome": "No minimum was found with the guest on that site. DFT's starts ended 3 with the guest over 2.4 Å from the site."}, {"site_under_the_outermost_atoms_Å": 2.2, "the_guest_lies": "in the site", "formation_energy_eV": {"rev-vdW-DF2": 4.21, "RPBE": 4.79, "BEEF-vdW": 4.42, "r²SCAN+rVV10": 4.57, "range": "0.58 eV, 13% of their mean size", "signs": "agree"}, "energy_over_that_at_4.6_Å_eV": {"rev-vdW-DF2": -0.52, "RPBE": -0.6, "BEEF-vdW": -0.56, "r²SCAN+rVV10": -0.7, "range": "0.18 eV, 30% of their mean size", "signs": "agree"}, "in_rev-vdW-DF2": {"move_off_the_site_Å": 0.57, "height_over_the_clean_face's_outermost_atoms_Å": -1.74, "nearest_neighbours_Å": {"Ir": [2.44, 2.44, 2.5, 2.5, 2.81, 2.83, 2.83, 2.87]}, "bader_charge_e": 0.07, "largest_move_of_a_film_atom_Å": 0.2, "it_and_its_neighbours_Å": "Br 0.00 0.00 -1.74; Ir 0.61 1.43 0.14; Ir -1.28 -0.89 0.14; Ir 2.47 -0.19 -1.36; Ir 0.68 -2.38 -1.36; Ir -2.02 1.65 -0.68; Ir -1.97 -1.96 -2.25; Ir 1.53 2.33 -2.25; Ir 1.52 -1.24 -3.83"}}, {"site_under_the_outermost_atoms_Å": 4.6, "the_guest_lies": "in the site", "formation_energy_eV": {"rev-vdW-DF2": 4.73, "RPBE": 5.38, "BEEF-vdW": 4.97, "r²SCAN+rVV10": 5.27, "range": "0.65 eV, 13% of their mean size", "signs": "agree"}, "in_rev-vdW-DF2": {"move_off_the_site_Å": 0.3, "height_over_the_clean_face's_outermost_atoms_Å": -4.29, "nearest_neighbours_Å": {"Ir": [2.55, 2.55, 2.67, 2.72, 2.72, 2.82, 2.82, 2.87, 2.87, 2.93, 3.0, 3.0]}, "bader_charge_e": 0.04, "largest_move_of_a_film_atom_Å": 0.1, "it_and_its_neighbours_Å": "Br 0.00 0.00 -4.29; Ir -0.87 -1.11 -2.17; Ir 0.92 1.08 -2.17; Ir -1.80 1.47 -2.97; Ir 2.64 -0.36 -3.75; Ir 0.89 -2.52 -3.75; Ir 1.77 2.18 -4.59; Ir -1.78 -2.17 -4.59; Ir -0.88 2.50 -5.38; Ir -2.63 0.36 -5.38; Ir 1.74 -1.42 -6.17; Ir 0.88 1.05 -6.96; Ir -0.86 -1.07 -6.96"}}], "run_times": ["rev-vdW-DF2 single points on a crystal at several volumes in VASP (1 atoms): 359 s on 16 vCPUs (AMD EPYC).", "RPBE single points on a crystal at several volumes in VASP (1 atoms): 35 s on 16 vCPUs (AMD EPYC).", "BEEF-vdW single points on a crystal at several volumes in VASP (1 atoms): 226 s on 16 vCPUs (Intel Xeon).", "r²SCAN+rVV10 single points on a crystal at several volumes in VASP (1 atoms): 80 s on 16 vCPUs (AMD EPYC).", "a search with the learned potential PET-MAD, 5 runs (56 atoms): 47 to 101 s each on 16 vCPUs (AMD EPYC).", "rev-vdW-DF2 relaxation of a slab in VASP, with the learned potential PET-MAD choosing the steps, 11 runs (56 atoms): 711 to 3,397 s each on 16 vCPUs (AMD EPYC, Intel Xeon).", "rev-vdW-DF2 single point on a slab in VASP, with Bader's charges by critic2, 5 runs (56 atoms): 292 to 588 s each on 16 vCPUs (AMD EPYC, Intel Xeon).", "RPBE, BEEF-vdW and r²SCAN+rVV10 single points on a slab in VASP, 4 runs (56 atoms): 2,442 to 3,530 s each on 16 vCPUs (AMD EPYC, Intel Xeon).", "rev-vdW-DF2 test for spin in VASP, 4 runs (56 atoms): 1,158 to 2,006 s each on 16 vCPUs (AMD EPYC, Intel Xeon).", "rev-vdW-DF2 relaxation of a molecule, and its single points in four functionals, in VASP, 2 runs (2 atoms): 132 to 145 s each on 16 vCPUs (AMD EPYC)."]}